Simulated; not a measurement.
{"formula": "K2Ni3S4", "space_group": "Fmmm", "property": "relaxed structure and formation energy", "method": {"name": "r²SCAN", "program": "dft", "known_error": "On compounds other than oxides and halides in our tests, it missed measured formation enthalpies by 0.06 eV per atom and volumes by 1.6% on average. Its competing phases and elements may have used any of our builds. Put on one zero, their energies agreed within 0.13 meV per atom in nine of ten, but about one magnetic run in fifty ended in another state."}, "notes": ["A learned potential took the relaxation's first steps, and DFT finished it. No distortion of lower symmetry was looked for, except any that an order of spins or orbitals brings, so the crystal may be unstable against one.", "The hull is built from a list of measured and predicted phases of these elements, in the same method. Most of those were relaxed by a learned potential and then loosely by DFT, which in a few left the potential's cell as it was.", "In our tests the cohesive energies of 22 transition metals missed by 0.4 eV per atom on average, and a compound carries its elements' errors in proportion.", "A label such as Ni1 counts that element's sites, in the structure's order.", "The formation energy is relative to bcc K, ferromagnetic fcc Ni and orthorhombic S₈."], "structure": {"cell": {"a": 5.81, "b": 9.851, "c": 13.142}, "sites": [["K", "8i", 0, 0, 0.3412], ["Ni", "4a", 0, 0, 0], ["Ni", "8e", 0.25, 0.25, 0], ["S", "16m", 0, 0.1674, 0.1099]], "relaxed_in": "r²SCAN", "before_relaxation": {"source": "a calculated one from the Alexandria database", "space_group": "Fmmm", "cell": {"a": 5.868, "b": 9.93, "c": 13.251}, "sites": [["K", "8i", 0, 0, 0.3438], ["Ni", "4a", 0, 0, 0], ["Ni", "8e", 0.25, 0.25, 0], ["S", "16m", 0, 0.1676, 0.109]]}}, "values": {"formation_energy_eV_per_atom": -0.868, "energy_above_hull_meV_per_atom": 0, "cohesive_energy_eV_per_atom": 3.92, "band_gap_eV": 0.92, "gap_is_direct": false, "least_direct_gap_eV": 1.09, "density_g_per_cm3": 3.38, "volume_Å3_per_atom": 20.89, "magnetic_order": "none", "dimensions_of_bonding": 3, "is_polar": false, "nearest_neighbours_Å": {"Ni–S": 2.19, "K–S": 3.34}, "neighbours": {"K": "8 S (2 at 3.34, 4 at 3.40 and 2 at 3.46 Å)", "Ni1": "4 S at 2.19 Å [NiS₄ square, angles 82 to 98°]", "Ni2": "4 S at 2.20 Å [NiS₄ square, angles 82 to 98°]", "S": "3 Ni (1 at 2.19 and 2 at 2.20 Å) and 4 K (1 at 3.34, 2 at 3.40 and 1 at 3.46 Å)"}, "shortest_distances_of_other_pairs_Å": {"Ni–Ni": 2.86, "K–Ni": 3.54, "K–K": 3.77}, "lowest_mixture_of_other_formulas": [{"formula": "KNi3S3", "space_group": "P6_3/m", "share_of_atoms": 0.389, "formation_energy_eV_per_atom": -0.7, "structure_is_from": "Alexandria"}, {"formula": "KNi2S3", "space_group": "R-3m", "share_of_atoms": 0.333, "formation_energy_eV_per_atom": -0.746, "structure_is_by_analogy": true}, {"formula": "K2NiS2", "space_group": "Immm", "share_of_atoms": 0.278, "formation_energy_eV_per_atom": -1.029, "structure_is_by_analogy": true}], "energy_above_that_mixture_meV_per_atom": -61}, "measured": ["Measured on K2Ni3S4 (Fddd): volume 20.80 Å³/atom (diffraction)."], "notes_on_the_results": {"notes": ["Through its 4 S, each Ni shares edges with 4 Ni. That count leaves out K.", "Another structure of this formula, a measured one (COD 1005023) in space group Fddd, is level with the crystal, and has nearly the same volume.", "The relaxed crystal is itself among the listed phases, one built by analogy with a form of Rb₂Ni₃S₄.", "No moments survive from a start with parallel spins.", "The band gap is indirect, from a point near k = (0.68, 0, 0) to a point near k = (0.44, 0, 1). The least direct gap lies at a point near k = (0.5, 0, 1). Here k is in the reciprocal axes of the conventional cell.", "At its size, the gap in r²SCAN is typically 20 to 40% too narrow, by our tests, and can be under half the real one."]}, "run_times": {"relaxation_and_ground_state": ["The learned potential PET-OMat, first guess at the structure, which DFT may not use (9 atoms): 12 s on 4 vCPUs (AMD EPYC).", "r²SCAN single point, 2 runs (9 atoms): 14 s (63 k-points, spin-polarised) and 15 s (245 k-points) on 4 vCPUs (Intel Xeon).", "r²SCAN relaxation (9 atoms, 63 k-points, 5 steps): 12 s on 4 vCPUs (Intel Xeon).", "r²SCAN single point with band energies (9 atoms, 135 k-points, bands at 116 k-points): 12 s on 16 vCPUs (Intel Xeon).", "r²SCAN single point with band energies, 2 runs (9 atoms, 135 k-points): 20 s (bands at 29 k-points) and 20 s (bands at 25 k-points) on 4 vCPUs (Intel Xeon).", "Together these used 9.4 vCPU-minutes."]}}